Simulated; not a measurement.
{"formula": "Rb5AsSe4Cl2", "space_group": "Amm2", "property": "band gap", "method": {"name": "HSE06, without phonons or spin–orbit coupling, but for the values that name the coupling", "program": "dft", "known_error": "In our tests on 150 semiconductors to which it gave 1 to 4 eV, HSE06 missed the measured gap by 0.3 eV on average, and was up to about 1 eV too narrow in ionic ones."}, "notes": ["Coordinates of k are in the reciprocal axes of the conventional cell."], "values": {"band_gap_eV": 2.35, "gap_type": "direct", "valence_top_at": "zone-boundary point k = (0, 1, 0)", "conduction_bottom_at": "zone-boundary point k = (0, 1, 0)", "least_direct_gap_eV": 2.35, "band_gap_with_spin_orbit_eV": 2.34}, "structure": {"cell": {"a": 10.095, "b": 10.965, "c": 7.956}, "sites": [["Rb", "2a", 0, 0, 0], ["Rb", "8f", 0.2514, 0.1924, 0.497], ["As", "2b", 0.5, 0, 0.0269], ["Se", "4c", 0.3117, 0, 0.857], ["Se", "4e", 0.5, 0.1699, 0.199], ["Cl", "4d", 0, 0.2401, 0.2465]], "relaxed_in": "r²SCAN+rVV10", "starting_structure": "a calculated one from the Alexandria database"}, "ground_state": {"method": "r²SCAN+rVV10", "program": "dft", "energy_above_hull_meV_per_atom": 71, "band_gap_eV": 1.63, "magnetic_order": "none"}, "notes_on_the_results": {"notes": ["The gap with spin–orbit coupling is HSE06's, less the 0.01 eV that the coupling takes from the gap in r²SCAN on this structure."]}, "run_times": {"this_property": ["HSE06 single point (12 atoms, 32 k-points): 28 s on 16 vCPUs (Intel Xeon).", "r²SCAN single point, 2 runs (12 atoms): 18 s (32 k-points) and 36 s (96 k-points) on 4 vCPUs (Intel Xeon).", "r²SCAN single point with band energies (12 atoms, 32 k-points, bands at 54 k-points): 20 s on 16 vCPUs (Intel Xeon).", "r²SCAN single point with band energies (12 atoms, 32 k-points, bands at 4 k-points): 22 s on 4 vCPUs (Intel Xeon).", "r²SCAN+SOC single point with band energies (12 atoms, 32 k-points, with a search for the band edges over many further k-points): 70 s on 16 vCPUs (Intel Xeon).", "Together these used 37 vCPU-minutes.", "Of these, the runs added for a study of the band edges with spin–orbit coupling (methods run: r²SCAN, r²SCAN+SOC) used 29 vCPU-minutes.", "A calculation may also rest on runs that weren't added for it."]}}